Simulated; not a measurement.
{"formula": "NiO", "space_group": "Fm-3m", "property": "a structure, formation energy and energy above competing phases from up to four learned potentials", "method": {"name": "a look by learned potentials, starting from the crystal as relaxed in r²SCAN+U (U = 2.4 eV on Ni)", "program": "UPET 0.3.1; MACE 0.3.16; ASE 3.30", "run_in": "the learned potential PET-OMATPES", "as_run": ["Learned potentials relaxed the crystal again, with its symmetry kept, so the structure and all values here come from their relaxations and not from DFT's. They give no moments and no gap. This is PET-OMATPES's structure."], "in_general": "Up to four learned potentials, and not DFT, relax the crystal, its elements and its likeliest competing phases: PET-MAD 1.6 and PET-OMATPES, which learned r²SCAN, and PET-OMat and MACE-MPA-0, which learned PBE. The first that suits it gives the values. None has dispersion or tells magnetic orders apart. For nine in ten dense, nonmagnetic crystals, volume was within 1% of r²SCAN's, and energy above competing phases within 25 meV per atom. ASE relaxes each structure, and our own scripts compare their energies. A gas is taken as a solid, with a fixed correction to r²SCAN's gas in the potentials that learned that functional."}, "notes": ["potential | learned from | space group | volume (Å³ per atom) | formation energy (eV per atom) | height above the lowest mixture (meV per atom)", "PET-OMATPES learned plain r²SCAN, with no Hubbard U and no fitted references, so its energies aren't on the scale of a ground state in r²SCAN+U.", "Fixed settings of the potentials' relaxations of a crystal and its competing phases, unless a run says otherwise: BFGS moves the atoms and the cell together, in steps of up to 0.15 Å, until the forces are under 0.003 eV/Å or ten energies in a row lie within 0.04 meV per atom. It stops after 300 steps, or fewer in a cell of over 20 atoms, and has then settled only if its energy moved by under 2 meV per atom in the last fifth of those steps."], "structure": {"cell": {"a": 4.183}, "sites": [["Ni", "4a", 0, 0, 0], ["O", "4b", 0.5, 0.5, 0.5]], "relaxed_in": "r²SCAN+U (U = 2.4 eV on Ni)", "starting_structure": "a measured one from the Crystallography Open Database"}, "values": {"volume_in_a_learned_potential_at_its_own_relaxed_structure_in_Å³_per_atom": 9.17, "formation_energy_in_a_learned_potential_at_its_own_relaxed_structures_in_eV_per_atom": -1.083, "energy_above_competing_phases_in_a_learned_potential_at_its_own_relaxed_structures_in_meV_per_atom": -34}, "notes_on_the_results": {"notes": ["Learned potentials relaxed the crystal again, with its symmetry kept, so the structure and all values here come from their relaxations and not from DFT's. They give no moments and no gap. This is PET-OMATPES's structure.", "Relaxed NiO: space group Fm-3m, 2 atoms in the primitive cell, 9.17 Å³ per atom, 6.76 g/cm³", "{\"group\": \"Fm-3m\", \"cell\": {\"a\": 4.186}, \"sites\": [[\"Ni\", \"4a\", 0, 0, 0], [\"O\", \"4b\", 0.5, 0.5, 0.5]]}", "Neighbours: Ni has 6 O at 2.09 Å [NiO₆ octahedron]. O has 6 Ni at 2.09 Å. The shortest Ni–Ni distance is 2.96 Å.", "PET-OMATPES | r²SCAN | Fm-3m | 9.17 | −1.083 | −34", "PET-OMat | PBE | Fm-3m | 9.43 | not given | not given", "MACE-MPA-0 | PBE | Fm-3m | 9.59 | not given | not given", "Each potential's energies are on its own scale. It relaxed the elements too, and the listed phases that were likeliest to compete: 3 compounds of other formulas. In PET-OMATPES the energy above these competing phases is −34 meV per atom, which is the height above the mixture.", "PET-MAD is left out, since it learned from calculations without spin. PET-OMat and MACE-MPA-0 learned the oxides and fluorides of Ni with a Hubbard U and the metal without, so those energies can't be compared. Given the above, the following numbers count as no result, and can be far off. PET-MAD gave a volume of 8.69 Å³ per atom, a formation energy of −0.686 eV per atom and a height of 417 meV per atom above the lowest mixture. PET-OMat gave a formation energy of 0.422 eV per atom and a height of 422 meV per atom above the lowest mixture. MACE-MPA-0 gave a formation energy of 0.569 eV per atom and a height of 569 meV per atom above the lowest mixture.", "In PET-OMATPES and PET-MAD, the lowest mixture is 97% Ni₁₇O₁₈ (structure by analogy, space group P-1) and 3% elemental Ni (space group Fm-3m), by atoms. In PET-OMat, it is 50% elemental Ni (space group Fm-3m) and 50% elemental O (based on a solid in space group C2/m), by atoms. In MACE-MPA-0, it is 50% elemental Ni (space group Fm-3m) and 50% elemental O (based on a solid in space group Cmmm, relaxed from C2/m), by atoms.", "Relaxing the crystal took 3 steps in PET-OMATPES (from PET-OMat's result), 2 steps in PET-OMat and 2 steps in MACE-MPA-0."]}, "run_times": {"this_calculation": ["The learned potentials MACE-MPA-0, PET-MAD, PET-OMat and PET-OMATPES, relaxation in each, 8 runs: from 11 s (2 atoms) to 88 s (35 atoms) on 4 vCPUs, summing to 4.7 min."]}}